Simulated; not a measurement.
{"formula": "ZrRh6Ge3P", "space_group": "P-6m2", "property": "plasma frequency and Fermi velocity", "method": {"name": "r²SCAN", "program": "The DFT code and BoltzTraP2 26.3.1", "known_error": "In our tests on 28 metals, its plasma frequencies missed the measured ones by 13% in the median and were mostly too high, most of all in the magnets Fe and FeSn, at 1.7 and 2.6 times the measured."}, "notes": ["BoltzTraP2 interpolated the bands from 126 irreducible k-points. The sums over the Fermi surface are at 300 K, without spin–orbit coupling. The plasma frequency is Drude's, unscreened. All electrons are taken to have one mean free path λ, which isn't calculated. Correlations that make electrons heavier are left out."], "values": {"plasma_frequency_eV": 2.99, "rms_fermi_velocity_1e5_m_per_s": 3.32, "resistivity_times_mean_free_path_1e-16_ohm_m2": 19.6, "lowest_plasma_frequency_eV": 2.96, "highest_plasma_frequency_eV": 3.03, "resistivity_times_mean_free_path_along_best_axis_1e-16_ohm_m2": 19.3, "resistivity_times_mean_free_path_along_worst_axis_1e-16_ohm_m2": 19.7}, "structure": {"cell": {"a": 7.023, "c": 3.788}, "sites": [["Zr", "1a", 0, 0, 0], ["Rh", "3j", 0.527, 0.473, 0], ["Rh", "3k", 0.1996, 0.8004, 0.5], ["Ge", "3k", 0.8056, 0.1944, 0.5], ["P", "1c", "1/3", "2/3", 0]], "relaxed_in": "r²SCAN", "starting_structure": "a calculated one, made by putting other elements into a structure from the Materials Project or the Crystallography Open Database and relaxing it with the learned potential PET-OMat"}, "ground_state": {"method": "r²SCAN", "program": "dft", "energy_above_hull_meV_per_atom": 32, "magnetic_order": "none"}, "notes_on_the_results": {"notes": ["The plasma frequency is 2.96 eV in the ab plane and 3.03 along c, with a root mean square of 2.99. On their own k-mesh, these sums have 0.46 states per eV and atom at the Fermi level.", "The resistivity times λ is 19.7 × 10⁻¹⁶ Ω m² in the ab plane and 19.3 along c, with a harmonic mean of 19.6."]}, "run_times": {"this_property": ["r²SCAN single point with band energies (11 atoms, 396 k-points, bands at 56 k-points): 35 s on 4 vCPUs (AMD EPYC).", "r²SCAN single point with band energies, 2 runs (11 atoms, 396 k-points): 16 s (bands at 126 k-points) and 26 s (bands at 320 k-points) on 16 vCPUs (AMD EPYC).", "BoltzTraP2, band interpolation and Boltzmann transport, 2 runs (11 atoms): 3 s (5 bands, 56 irreducible k-points) and 3 s (6 bands, 126 irreducible k-points) on 4 vCPUs (AMD EPYC).", "Together these used 14 vCPU-minutes."]}}